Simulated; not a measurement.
{"formula": "NdCo4B4", "space_group": "P4_2/n", "property": "magnetic ground state among collinear orders", "method": {"name": "r²SCAN", "program": "our DFT code", "known_error": "On metals of V to Ni other than oxides and halides in our tests, it told rightly whether a magnet has a net moment or is an antiferromagnet in 82 of 96, made strong magnets' net moments 14% too large on average, and gave moments to 13 of 22 that have no magnetic order. Its competing phases and elements may have used any of our builds. Put on one zero, their energies agreed within 0.13 meV per atom in nine of ten, but about one magnetic run in fifty ended in another state."}, "notes": ["The moments are spins alone, and a site's is that within a sphere whose radius is about 0.4 of its atom's shortest bond.", "Nd is calculated as trivalent, with its 4f electrons held in the core, so their moment and levels are left out. Its PAW file is pslibrary's, regenerated with an added f projector that was set by agreement with VASP.", "Plain r²SCAN's moments in the antiferromagnetic metals that we tested were about right where the measured ones are large, but 1 to 2 μB too high where those are about 2 μB or less. Plain r²SCAN also gives moments, small or large, to many metals that have no magnetic order."], "caution": "Some of these results are doubtful; see the notes after them.", "structure": {"origin_choice": 2, "cell": {"a": 7.038, "c": 3.764}, "sites": [["Nd", "2a", 0.25, 0.25, 0.25], ["Co", "8g", 0.1085, 0.6355, 0.1451], ["B", "8g", 0.0463, 0.9121, 0.1477]], "relaxed_in": "r²SCAN", "starting_structure": "a measured one from the Crystallography Open Database"}, "values": {"magnetic_order_without_4f_moments": "antiferromagnetic", "kind_of_order_is_decided_in_this_method": false, "net_moment_without_4f_moments_μB_per_formula_unit": 0.0, "site_moments_without_4f_moments_μB": {"Co": [0.57, -0.57, 0.35, -0.35]}, "list_of_orders": [{"order": "the ground state's order (spins opposed in none of the Co–Co pairs at 2.58 Å, half at 2.62 Å and none at 2.65 Å)", "energy_meV_per_magnetic_atom": -2.0}, {"order": "spins opposed in none of the Co–Co pairs at 2.58 Å, half at 2.62 Å and all at 2.65 Å (0.3 μB on Co)", "energy_meV_per_magnetic_atom": -1.5}, {"order": "no moments", "energy_meV_per_magnetic_atom": 0}]}, "ground_state": {"method": "r²SCAN", "program": "our DFT code", "energy_above_hull_meV_per_atom": 0}, "notes_on_the_results": {"notes": ["By their coarse meshes of k-points, the list's energies can be several meV off.", "Learned potentials relaxed some other structures of this formula and put them higher, and DFT didn't calculate them, so one may still be lower.", "The magnetic order is undecided, since the lowest states are too close to rank with confidence. The values are for one of them. Spins are parallel out to 2.56 Å, and opposed in half of the Co–Co pairs at 2.61 Å and in none at 2.68 Å. DFT often gives a metal weak moments, outside its 4f shells, that the real one lacks, so this one's may not be real.", "This is the lowest state found from 30 collinear starts. The list's distances and energies, per Co, are from rougher runs with fewer k-points, on the structure relaxed from parallel spins. With the two compared states relaxed and with the full k-points, this state lies 2.9 meV per Co below the state without moments."]}}